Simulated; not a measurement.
{"formula": "CaPd4Ga2", "space_group": "P4_2/mnm", "property": "Bader charges", "method": {"name": "r²SCAN, with Bader's analysis of the density", "program": "our DFT code", "known_error": "In our tests on over 100 crystals, our DFT code's and VASP's mean charges of an element differed by 0.01 e in the median, and by about 0.3 e at most, in perchlorates, where our DFT code's match a calculation with all the electrons."}, "notes": ["A Bader charge is not an oxidation state: in a salt it's usually smaller, and in an alloy it also counts how the atoms share the space.", "Our own script averages the atoms' charges, and gives any maximum of the density on a bond between two like atoms of a non-metal or metalloid to those atoms.", "Electrons between the atoms, as in an electride, count as an atom's unless the density has a maximum there."], "values": {"mean_charges_e": {"Ca": 1.43, "Pd": -0.53, "Ga": 0.33}, "mean_basin_volumes_Å3": {"Ca": 13.6, "Pd": 19.2, "Ga": 14.8}}, "structure": {"cell": {"a": 7.827, "c": 3.923}, "sites": [["Ca", "2a", 0, 0, 0], ["Pd", "8i", 0.1672, 0.579, 0], ["Ga", "4f", 0.2742, 0.2742, 0]], "relaxed_in": "r²SCAN", "starting_structure": "a calculated one from the Alexandria database"}, "ground_state": {"method": "r²SCAN", "program": "our DFT code", "energy_above_hull_meV_per_atom": 40, "magnetic_order": "none"}, "run_times": {"this_property": ["Our DFT code, r²SCAN single point with Bader charges (14 atoms, 400 k-points): 34 s on 4 vCPUs (AMD EPYC)."]}}